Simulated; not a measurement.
{"formula": "Y2Ru5Al9", "space_group": "I4/mmm", "property": "orbital make-up of the electronic states", "method": {"name": "r²SCAN, with Löwdin's projections of the states", "program": "our DFT code", "known_error": "In our tests on 61 crystals, our DFT code and VASP agreed within 0.05 eV on a centre and 1 point on a share nine times in ten, but another choice of orbitals often changes a share by 10 to 60% of itself, and typically moves a centre by 0.1 eV, or by 0.3 for an early metal's d and 0.7 for a metal's p."}, "notes": ["Our DFT code projects the states on free atoms' orbitals, made orthogonal by Löwdin's method, and our own script averages over energy, so counts and shares are approximate.", "A shell's centre is the mean energy of the middle 80% of its filled states, over all its element's atoms, and its marks are the means around their 10% and 90% points. Its count includes its share of the bonds, so a formally empty shell has one too.", "Energies are from the Fermi level, and states are counted down to −12 eV, or −17 for Y 4d and Al 3p. A shell may have gaps between its marks, so its centre is a mean and needn't be a level. Weight in a distant band can pull a mark far out, and the centre too.", "Densities of states are of both spins, and are converged to about 5%, except beside narrow peaks and in dips. Those at the Fermi level are averaged over about 0.1 eV, so beside a steep edge they take in its tail.", "The rest of the states lies in shells that aren't named, such as most elements' outer s, or in no orbital, as between the atoms. Most metals' empty p shells aren't projected on, so their neighbours' counts and shares take in part of that weight.", "The d shell of Y is wide enough to take in part of the neighbours' states, so its weight in the filled states and at the Fermi level can be too high."], "structure": {"cell": {"a": 6.148, "c": 13.316}, "sites": [["Y", "4c", 0, 0.5, 0], ["Ru", "2a", 0, 0, 0], ["Ru", "4d", 0, 0.5, 0.25], ["Ru", "4e", 0, 0, 0.3167], ["Al", "2b", 0, 0, 0.5], ["Al", "16m", 0.2108, 0.2108, 0.1511]], "relaxed_in": "r²SCAN", "starting_structure": "a calculated one, made by putting other elements into a structure from the Materials Project or the Crystallography Open Database and relaxing it with the learned potential PET-OMat"}, "values": {"filled_shells": {"Y 4d": {"electrons_per_atom": 2.4, "centre_eV": -2.74, "lower_mark_eV": -6.1, "upper_mark_eV": -0.7}, "Ru 4d": {"electrons_per_atom": 7.6, "centre_eV": -2.67, "lower_mark_eV": -4.9, "upper_mark_eV": -1.2}, "Al 3p": {"electrons_per_atom": 2.1, "centre_eV": -3.67, "lower_mark_eV": -7.2, "upper_mark_eV": -1.1}}, "states_at_the_fermi_level_per_eV_per_atom": 0.16, "mean_states_per_eV_per_atom_in_ranges_from_the_fermi_level": {"−1.5 to 0 eV": 0.45, "−0.3 to 0 eV": 0.15, "0 to 0.3 eV": 0.28, "0 to 1.5 eV": 0.41}, "shares_at_the_fermi_level_percent": {"Ru 4d": 50, "Al 3p": 30, "Y 4d": 12, "the rest": 9}, "states_at_the_fermi_level_per_eV_per_atom_of_its_element": {"Y 4d": 0.15, "Ru 4d": 0.26, "Al 3p": 0.087}}, "ground_state": {"method": "r²SCAN", "program": "our DFT code", "energy_above_hull_meV_per_atom": 4, "magnetic_order": "none"}, "notes_on_the_results": {"notes": ["Within 1.5 eV of the Fermi level the density of states, per eV and atom and averaged over about 0.1 eV, is highest (0.80) at the lower end of that range. Within 1.5 eV of the Fermi level it is lowest (0.15) at −0.15 eV."]}, "run_times": {"this_property": ["Our DFT code, r²SCAN single point with density of states (16 atoms, 7×7×7 k-mesh, 12×12×12 k-mesh for the density of states): 25 s on 16 vCPUs (AMD EPYC)."]}}